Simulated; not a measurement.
{"formula": "ZnS2", "space_group": "Pa-3", "property": "relaxed structure and ground state", "method": {"name": "vdW-DF-cx", "program": "VASP 6.6.1", "in_general": "The crystal is relaxed with density functional theory in VASP, a plane-wave PAW code, using vdW-DF-cx, a nonlocal van der Waals functional, with spin. DFT starts from a learned potential's guess (PET-MAD or PET-OMat) where that lies near the starting structure, and from the starting structure too where the guess goes far. A few collinear magnetic orders are tried wherever a moment survives, and the relaxation keeps the starting symmetry unless such an order lowers it. All this is at 0 K, for perfectly ordered crystals, without zero-point energy, spin–orbit coupling or a Hubbard U. VASP gives the energies, forces and stresses, and our own optimiser moves the atoms and the cell, with the stress corrected for the finite cutoff."}, "values": {"volume_Å3_per_atom": 17.24, "density_g_per_cm3": 4.16, "formation_energy_eV_per_atom": -0.465, "band_gap_eV": 1.37, "least_direct_gap_eV": 1.55, "magnetic_order": "none"}, "structure": {"cell": {"a": 5.914}, "sites": [["Zn", "4a", 0, 0, 0], ["S", "8c", 0.3981, 0.3981, 0.3981]], "relaxed_in": "vdW-DF-cx", "starting_structure": "a calculated one from the Materials Project", "before_relaxation": {"space_group": "Pa-3", "cell": {"a": 5.945}, "sites": [["Zn", "4a", 0, 0, 0], ["S", "8c", 0.3998, 0.3998, 0.3998]]}}, "notes_on_the_results": {"notes": ["Relaxed ZnS₂: space group Pa-3, 12 atoms in the primitive cell, 17.24 Å³ per atom, 4.16 g/cm³", "Neighbours: Zn has 6 S at 2.50 Å [ZnS₆ octahedron, angles 87 to 93°]. S has 1 S at 2.09 Å and 3 Zn at 2.50 Å.", "Formation energy: −0.465 eV per atom, from hcp Zn (space group P6_3/mmc) and orthorhombic S₈ (space group Fddd).", "Magnetism: no moments survive from a start with parallel spins.", "Band gap (vdW-DF-cx): 1.37 eV, indirect, from Γ to a point near k = (0.23, 0.23, 0.23). The least direct gap is 1.55 eV, at Γ. Here k is in the reciprocal axes of the conventional cell."]}, "run_times": {"this_calculation": ["VASP, vdW-DF-cx single point, 2 runs (12 atoms): 37 s (3×3×3 k-mesh, spin-polarised, light settings) and 38 s (5×5×5 k-mesh) on 16 vCPUs.", "The learned potential PET-OMat, finite-difference Hessian to precondition DFT's relaxation (12 atoms): 11 s on 4 vCPUs (AMD EPYC).", "VASP, vdW-DF-cx relaxation (12 atoms, 3×3×3 k-mesh, 3 steps): 56 s on 16 vCPUs (AMD EPYC).", "VASP, vdW-DF-cx single point with band energies (12 atoms, 54 k-points, bands at 41 k-points): 71 s on 16 vCPUs (Intel Xeon).", "Together these used 55 vCPU-minutes."]}}